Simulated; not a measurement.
{"formula": "Ba4SrO5", "space_group": "I4/m", "property": "electronic permittivity and Born charges", "method": {"name": "HSE06 perturbation theory, with the ions held, on the structure from r²SCAN", "program": "dft", "known_error": "In our tests of HSE06 on 19 crystals without moments, the electronic permittivity was typically 2% from the measured one, and at worst 35% too low."}, "notes": ["Those differ slightly, which adds to the error of any difference between the runs, and can by itself fail a check.", "The indices and the reflectance, at normal incidence, hold well below the gap and above the vibrations, and the polarisability is by Clausius and Mossotti's relation. A single permittivity is a mean over directions, and the single index and the reflectance follow from the mean electronic permittivity. The principal indices are listed lowest first, and the birefringence is their spread.", "Tensors have x along a and y in the plane of a and b, and a Born tensor is that of the atom at its site's listed position, with a row for each direction of the field. An element's sites are numbered in the structure's order.", "The structure's stability wasn't tested in HSE06.", "The remaining notes are on the crystal's structure and ground state.", "The gap in r²SCAN is typically 20 to 30% too narrow, by our tests."], "caution": "Some of these results are doubtful; see the notes after them.", "values": {"electronic_permittivity": 3.63, "refractive_index": 1.91, "principal_refractive_indices": [1.904, 1.904, 1.908], "birefringence": 0.003, "reflectance_below_the_gap": 0.097, "electronic_polarisability_Å3_per_formula_unit": 22.8, "electronic_permittivity_tensor": [[3.63, 0, 0], [0, 3.63, 0], [0, 0, 3.64]], "born_charges_e": [{"site": "Ba", "mean": 2.68, "tensor": [[2.68, 0.09, 0], [0.08, 2.64, 0], [0, 0, 2.71]]}, {"site": "Sr", "mean": 2.39, "tensor": [[2.44, -0.01, 0], [0.01, 2.44, 0], [0, 0, 2.29]]}, {"site": "O1", "mean": -2.59, "tensor": [[-2.78, 0.04, 0], [-0.04, -2.78, 0], [0, 0, -2.22]]}, {"site": "O2", "mean": -2.63, "tensor": [[-2.71, -0.09, 0], [-0.07, -2.44, 0], [0, 0, -2.73]]}]}, "structure": {"cell": {"a": 8.648, "c": 5.472}, "sites": [["Ba", "8h", 0.2024, 0.3985, 0], ["Sr", "2a", 0, 0, 0], ["O", "2b", 0, 0, 0.5], ["O", "8h", 0.0953, 0.7137, 0]], "relaxed_in": "r²SCAN", "starting_structure": "a calculated one from the Alexandria database"}, "ground_state": {"method": "r²SCAN", "program": "dft", "energy_above_hull_meV_per_atom": 15, "magnetic_order": "none"}, "notes_on_the_results": {"notes": ["The field's k-mesh was a little too coarse. So HSE06's response is corrected by two thirds of the change that r²SCAN shows from that mesh to a converged one, since HSE06's electronic permittivity changed by about that share in our tests. Uncorrected, the mean electronic permittivity is 3.61."]}, "run_times": {"this_property": ["HSE06 single point (10 atoms, 24 k-points): 9 s on 16 vCPUs (AMD EPYC).", "HSE06 DFPT permittivity and Born charges with their ground state (10 atoms, 24 k-points): 4.1 min on 16 vCPUs (AMD EPYC).", "r²SCAN DFPT permittivity and Born charges with their ground state (10 atoms, 24 k-points): 37 s on 4 vCPUs (AMD EPYC).", "r²SCAN DFPT permittivity and Born charges with their ground state (10 atoms, 96 k-points, further k-points of its own for the field's response): 9 s on 16 vCPUs (AMD EPYC).", "Together these used 73 vCPU-minutes."]}}